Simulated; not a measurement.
{"material": "amorphous Al₂Mg₂O₅ on Ga₂AsP", "family": "amorphous insulators on silicon, germanium and other cubic channels", "design": {"channel": "Ga2AsP", "host": "Al", "guest": "Mg", "share": 0.5, "nitrogen": 0}, "what": "one periodic stack of amorphous Al₂Mg₂O₅ and Ga₂AsP(001), with two interfaces", "formula": "Al34Ga48Mg34As20O97P20", "method": "A stack is periodic, with two abrupt interfaces on Ga₂AsP(001), and has no native oxide, interlayer, hydrogen or fixed charge. Both of the channel's faces end in Ga. The insulator has just enough extra anions to take the electrons of the faces' cut bonds. The channel is an unstrained, ordered cell of eight atoms, and not a random alloy. The insulator was melted and quenched between the faces by the learned potential PET-MAD, with every mass set to 25 u, under restraints that keep the channel whole, its back bonds free of anions, the anions apart and the film unpolarised. Then r²SCAN relaxed it for up to about eight steps at one k-point, with the channel's inner planes held, and lined up the two sides by the potentials at their atoms. The insulator's edges are medians over 6 cells of the glass alone, which PET-MAD quenched and r²SCAN relaxed. They are from PBE0 with 1/ε∞ of exact exchange, in one snapshot of PET-MAD's zero-point and 300 K vibrations. The channel's edges are HSE06's at r²SCAN's lattice, with the valence edge raised as spin–orbit coupling raises r²SCAN's. The code is our DFT code, but for the channel's lattice and spin–orbit shift and the glass's ε∞, which are VASP's.", "check_against_measurements": {"summary": "This method failed its check, against internal photoemission from one group on 12 channels and photoemission from seven groups on silicon. Between channels, a change in the insulator's conduction edge over the channel's valence edge was 0.68 eV off (root mean square), where 0.5 was allowed and predicting no change gives 0.70. A change of insulator was 0.69 eV off for electrons, against 0.64, and 0.87 for holes, against 0.92. Without silica, both were about twice as far off as predicting no change. Against internal photoemission, the conduction edges of insulators other than silica lay 0.5 eV too low on silicon, on average, and 0.5 eV too high on germanium. Barriers for holes were 0.7 eV too high on average, and Al₂O₃'s and HfO₂'s on silicon 0.9 to 2.3 eV too high. Nine of the alloy channels weren't compared, SiGe among them. The channel's gap, which the barrier for electrons subtracts, is unchecked, as are the density, the permittivity and the bonds.", "properties": {}}, "caveats": ["The potential feels no long-range field, and it sets where the ions near the interface end up, and so the interface's dipole. Melting eight pairs again in r²SCAN moved their mean barriers by up to 0.7 eV, and the standard errors leave that out.", "A stack has a gap if r²SCAN gives it over 0.3 eV at its one k-point. The others are averaged in, and the mean is unsound if they are the majority.", "By our own rule, a cell is partly crystallised if its cations' strongest Bragg peak is over half a perfect crystal's. Glassy ones have 0.15 to 0.4 of it, and some lie between.", "The hybrid's gaps of these glasses can miss those of real films by about 2 eV either way. Silica's is 9.9 eV against a measured 8.9 (Afanas'ev and Stesmans, 2000)."], "this_stack": {"electron_barrier_ev": 1.644, "hole_barrier_ev": 3.133, "r2scan_gap_at_one_k_point_ev": 2.008}, "mean_of_all_stacks": {"electron_barrier_ev": 1.411, "hole_barrier_ev": 3.367, "percent_with_a_gap": 100.0}, "partly_crystallised": false, "strongest_bragg_peak_of_the_cations": 0.287, "mean_atom_of_the_channel_faces": {"bonds_to_insulator_anions": 1.938, "bonds_to_insulator_cations": 0.562, "bonds_along_the_face": 0.0, "share_with_under_four_bonds": 0.062}, "largest_force_left_ev_angstrom": 0.049, "quench_ps": 14.1, "structure_from_learned_potential": {"lattice_angstrom": [[11.115, 0.0, 0.0], [0.0, 11.115, 0.0], [0.0, 0.0, 32.043]], "sites_fractional": [["Ga", 0.0378, 0.0013, 0.4305], ["Ga", 0.2299, 0.2448, 0.4367], ["Ga", 0.0202, 0.5242, 0.4352], ["Ga", 0.2335, 0.7398, 0.4331], ["Ga", 0.5181, 0.0257, 0.4305], ["Ga", 0.7524, 0.2309, 0.429], ["Ga", 0.5428, 0.502, 0.4438], ["Ga", 0.7152, 0.7468, 0.4381], ["P", 0.1257, 0.3824, 0.3922], ["As", 0.3736, 0.1382, 0.3913], ["P", 0.1367, 0.8707, 0.3854], ["As", 0.3845, 0.6146, 0.3981], ["P", 0.6366, 0.3768, 0.3915], ["As", 0.8893, 0.115, 0.3895], ["P", 0.6197, 0.8781, 0.39], ["As", 0.8695, 0.6351, 0.3957], ["Ga", 0.0072, 0.2537, 0.3473], ["Ga", 0.2525, 0.0048, 0.346], ["Ga", 0.0025, 0.7508, 0.3472], ["Ga", 0.2522, 0.5032, 0.3489], ["Ga", 0.5079, 0.257, 0.3475], ["Ga", 0.7472, 0.9986, 0.3469], ["Ga", 0.4992, 0.746, 0.3489], ["Ga", 0.7512, 0.5053, 0.3481], ["P", 0.125, 0.125, 0.3035], ["As", 0.375, 0.375, 0.3035], ["P", 0.125, 0.625, 0.3035], ["As", 0.375, 0.875, 0.3035], ["P", 0.625, 0.125, 0.3035], ["As", 0.875, 0.375, 0.3035], ["P", 0.625, 0.625, 0.3035], ["As", 0.875, 0.875, 0.3035], ["Ga", 0.0044, 0.0, 0.2602], ["Ga", 0.2456, 0.25, 0.2602], ["Ga", 0.0044, 0.5, 0.2602], ["Ga", 0.2456, 0.75, 0.2602], ["Ga", 0.5044, 0.0, 0.2602], ["Ga", 0.7456, 0.25, 0.2602], ["Ga", 0.5044, 0.5, 0.2602], ["Ga", 0.7456, 0.75, 0.2602], ["P", 0.125, 0.375, 0.2168], ["As", 0.375, 0.125, 0.2168], ["P", 0.125, 0.875, 0.2168], ["As", 0.375, 0.625, 0.2168], ["P", 0.625, 0.375, 0.2168], ["As", 0.875, 0.125, 0.2168], ["P", 0.625, 0.875, 0.2168], ["As", 0.875, 0.625, 0.2168], ["Ga", 0.0044, 0.25, 0.1734], ["Ga", 0.2456, 0.0, 0.1734], ["Ga", 0.0044, 0.75, 0.1734], ["Ga", 0.2456, 0.5, 0.1734], ["Ga", 0.5044, 0.25, 0.1734], ["Ga", 0.7456, 0.0, 0.1734], ["Ga", 0.5044, 0.75, 0.1734], ["Ga", 0.7456, 0.5, 0.1734], ["P", 0.125, 0.125, 0.1301], ["As", 0.375, 0.375, 0.1301], ["P", 0.125, 0.625, 0.1301], ["As", 0.375, 0.875, 0.1301], ["P", 0.625, 0.125, 0.1301], ["As", 0.875, 0.375, 0.1301], ["P", 0.625, 0.625, 0.1301], ["As", 0.875, 0.875, 0.1301], ["Ga", 0.0069, 0.9989, 0.0859], ["Ga", 0.2496, 0.2495, 0.0859], ["Ga", 0.004, 0.5018, 0.0863], ["Ga", 0.2459, 0.7524, 0.0873], ["Ga", 0.5048, 0.0055, 0.086], ["Ga", 0.7416, 0.2536, 0.0864], ["Ga", 0.503, 0.5024, 0.0896], ["Ga", 0.7527, 0.7479, 0.0857], ["P", 0.1307, 0.3825, 0.0442], ["As", 0.389, 0.1385, 0.0406], ["P", 0.1376, 0.8801, 0.042], ["As", 0.3817, 0.6292, 0.0465], ["P", 0.6245, 0.3912, 0.0447], ["As", 0.879, 0.134, 0.0429], ["P", 0.6321, 0.8807, 0.0425], ["As", 0.8909, 0.6331, 0.0393], ["Ga", 0.0327, 0.2404, 0.0026], ["Ga", 0.2556, 0.0167, 0.9991], ["Ga", 0.0445, 0.7424, 0.9958], ["Ga", 0.2525, 0.5102, 0.0015], ["Ga", 0.4818, 0.3057, 0.9993], ["Ga", 0.774, 0.9871, 0.0027], ["Ga", 0.5294, 0.7339, 0.0048], ["Ga", 0.7414, 0.5204, 0.0015], ["Mg", 0.3009, 0.7896, 0.9404], ["O", 0.953, 0.8168, 0.5453], ["Mg", 0.6387, 0.999, 0.5116], ["Al", 0.4597, 0.7004, 0.688], ["Al", 0.9138, 0.3384, 0.5088], ["O", 0.0181, 0.2849, 0.7369], ["O", 0.3987, 0.3067, 0.6842], ["O", 0.2447, 0.423, 0.7323], ["Mg", 0.5404, 0.2744, 0.5829], ["Al", 0.7172, 0.8155, 0.6625], ["O", 0.3042, 0.73, 0.6919], ["O", 0.787, 0.3216, 0.7805], ["Mg", 0.0136, 0.8682, 0.5987], ["Mg", 0.167, 0.8208, 0.6704], ["O", 0.5127, 0.3855, 0.4864], ["O", 0.6909, 0.1879, 0.7092], ["O", 0.5021, 0.9788, 0.7717], ["O", 0.9644, 0.0397, 0.5951], ["O", 0.0061, 0.4451, 0.486], ["Al", 0.9467, 0.8074, 0.8352], ["O", 0.5663, 0.753, 0.6519], ["Mg", 0.8706, 0.2372, 0.7072], ["Al", 0.0669, 0.8811, 0.7652], ["O", 0.5449, 0.1722, 0.6309], ["Mg", 0.1389, 0.5334, 0.5159], ["Al", 0.0366, 0.6481, 0.7324], ["O", 0.8462, 0.8741, 0.8712], ["O", 0.9086, 0.5635, 0.7494], ["Al", 0.5082, 0.7036, 0.8216], ["Mg", 0.7393, 0.2634, 0.8371], ["Mg", 0.0882, 0.6567, 0.9114], ["Mg", 0.2425, 0.3468, 0.6038], ["O", 0.4287, 0.9684, 0.6062], ["Mg", 0.4893, 0.8023, 0.5956], ["O", 0.8614, 0.3926, 0.5579], ["O", 0.1248, 0.4543, 0.5722], ["O", 0.5315, 0.3505, 0.7621], ["Al", 0.4039, 0.1701, 0.6575], ["O", 0.6181, 0.8971, 0.5634], ["Mg", 0.1998, 0.4886, 0.7907], ["Al", 0.591, 0.8576, 0.7556], ["Mg", 0.6022, 0.0447, 0.6905], ["Mg", 0.9053, 0.9378, 0.7078], ["O", 0.3626, 0.7408, 0.8073], ["Al", 0.5659, 0.6473, 0.9261], ["O", 0.5767, 0.708, 0.8741], ["O", 0.1796, 0.6887, 0.548], ["O", 0.7772, 0.4124, 0.96], ["Al", 0.4708, 0.3436, 0.8166], ["Mg", 0.2455, 0.8194, 0.8433], ["Mg", 0.128, 0.1639, 0.9256], ["O", 0.9946, 0.2163, 0.533], ["O", 0.2608, 0.0146, 0.5423], ["O", 0.8115, 0.0392, 0.5241], ["O", 0.5369, 0.9958, 0.8644], ["Mg", 0.6665, 0.8703, 0.8616], ["Mg", 0.3798, 0.0398, 0.8975], ["Mg", 0.0904, 0.7889, 0.5062], ["O", 0.8671, 0.8743, 0.647], ["O", 0.0348, 0.0302, 0.8979], ["Mg", 0.0676, 0.1239, 0.6382], ["Al", 0.9489, 0.6456, 0.6473], ["O", 0.6423, 0.4058, 0.6061], ["Mg", 0.1963, 0.6064, 0.6062], ["O", 0.7908, 0.3132, 0.8922], ["O", 0.2363, 0.1517, 0.7484], ["Al", 0.9886, 0.4076, 0.5952], ["O", 0.916, 0.0933, 0.6751], ["Mg", 0.0989, 0.3971, 0.689], ["O", 0.5828, 0.4979, 0.9119], ["Mg", 0.6242, 0.738, 0.5241], ["O", 0.6972, 0.89, 0.7151], ["Al", 0.9285, 0.9207, 0.9177], ["O", 0.0993, 0.1606, 0.8198], ["Mg", 0.6185, 0.2462, 0.4983], ["Al", 0.5785, 0.0312, 0.5944], ["Al", 0.6604, 0.3605, 0.9218], ["O", 0.2789, 0.1705, 0.6202], ["O", 0.431, 0.7864, 0.5316], ["Mg", 0.3426, 0.0146, 0.7444], ["O", 0.8108, 0.9637, 0.9506], ["O", 0.0056, 0.0229, 0.7517], ["O", 0.2475, 0.8404, 0.4788], ["O", 0.5285, 0.5517, 0.805], ["O", 0.0357, 0.8035, 0.7147], ["O", 0.4216, 0.1885, 0.8113], ["O", 0.6841, 0.5776, 0.7394], ["Al", 0.5261, 0.0696, 0.8159], ["O", 0.0786, 0.8932, 0.823], ["Al", 0.112, 0.0278, 0.8495], ["O", 0.7364, 0.8349, 0.4877], ["O", 0.2284, 0.8866, 0.7554], ["O", 0.8056, 0.6691, 0.6728], ["O", 0.546, 0.2738, 0.9461], ["O", 0.4031, 0.3733, 0.5681], ["O", 0.8968, 0.5357, 0.6115], ["O", 0.802, 0.3916, 0.6851], ["Al", 0.3544, 0.915, 0.509], ["O", 0.4752, 0.9787, 0.4831], ["O", 0.3208, 0.3905, 0.8206], ["O", 0.1655, 0.6344, 0.9742], ["O", 0.2651, 0.997, 0.855], ["Al", 0.8822, 0.1312, 0.5604], ["O", 0.4789, 0.7561, 0.739], ["O", 0.0744, 0.7236, 0.6284], ["O", 0.0283, 0.56, 0.6856], ["O", 0.4628, 0.5427, 0.7041], ["O", 0.1664, 0.958, 0.6299], ["O", 0.5808, 0.1416, 0.5477], ["O", 0.3185, 0.9613, 0.9505], ["O", 0.3578, 0.4039, 0.974], ["O", 0.7855, 0.1719, 0.6041], ["O", 0.6411, 0.7867, 0.8022], ["Mg", 0.3499, 0.2775, 0.7441], ["O", 0.6375, 0.126, 0.4541], ["Al", 0.6647, 0.2465, 0.7589], ["Mg", 0.6959, 0.2836, 0.6488], ["O", 0.6577, 0.6056, 0.5638], ["Mg", 0.1563, 0.1458, 0.5141], ["Al", 0.7592, 0.4979, 0.5832], ["Mg", 0.7874, 0.661, 0.7831], ["Al", 0.55, 0.5123, 0.751], ["Al", 0.833, 0.0333, 0.6317], ["O", 0.2674, 0.2844, 0.4933], ["Mg", 0.2621, 0.2217, 0.8365], ["Al", 0.3035, 0.7463, 0.7527], ["O", 0.2878, 0.2102, 0.8989], ["Mg", 0.3955, 0.3351, 0.9183], ["O", 0.2382, 0.7255, 0.8923], ["O", 0.0441, 0.4543, 0.8177], ["O", 0.3851, 0.6419, 0.593], ["O", 0.8036, 0.558, 0.8341], ["O", 0.6507, 0.6426, 0.976], ["Mg", 0.936, 0.4029, 0.7752], ["Al", 0.2825, 0.0188, 0.5979], ["O", 0.4276, 0.0595, 0.6945], ["O", 0.0058, 0.799, 0.9434], ["O", 0.9864, 0.9063, 0.4724], ["O", 0.0059, 0.2822, 0.9477], ["O", 0.7841, 0.2985, 0.4815], ["Al", 0.8711, 0.8991, 0.5093], ["O", 0.0127, 0.6839, 0.8566], ["O", 0.6174, 0.6356, 0.4666], ["Al", 0.3736, 0.3892, 0.5131], ["O", 0.1709, 0.649, 0.7628], ["Al", 0.9539, 0.5401, 0.8512], ["O", 0.0497, 0.3073, 0.6337], ["Al", 0.803, 0.5366, 0.706], ["Al", 0.9021, 0.3791, 0.9256], ["Mg", 0.5119, 0.5209, 0.5877], ["O", 0.1157, 0.6436, 0.4614], ["Al", 0.3387, 0.4521, 0.6889], ["O", 0.1388, 0.1242, 0.9845], ["Al", 0.0864, 0.1571, 0.763], ["O", 0.9747, 0.5025, 0.9048], ["O", 0.2469, 0.4745, 0.6466], ["Mg", 0.6445, 0.5181, 0.8526], ["O", 0.4614, 0.7381, 0.9522], ["O", 0.584, 0.3454, 0.8543], ["Al", 0.3327, 0.6671, 0.5402], ["O", 0.6757, 0.9788, 0.6389], ["O", 0.9146, 0.7926, 0.7823], ["O", 0.6585, 0.1441, 0.8015], ["O", 0.132, 0.1191, 0.455], ["O", 0.3231, 0.537, 0.5092]]}, "structure_after_r2scan": {"lattice_angstrom": [[11.115, 0.0, 0.0], [0.0, 11.115, 0.0], [0.0, 0.0, 32.043]], "sites_fractional": [["Ga", 0.0286, 0.9932, 0.4296], ["Ga", 0.2199, 0.2369, 0.4362], ["Ga", 0.0112, 0.5145, 0.4341], ["Ga", 0.2243, 0.7318, 0.4326], ["Ga", 0.5087, 0.0171, 0.43], ["Ga", 0.7416, 0.2239, 0.4286], ["Ga", 0.5337, 0.4921, 0.4432], ["Ga", 0.7063, 0.7385, 0.4372], ["P", 0.1214, 0.3773, 0.3913], ["As", 0.3672, 0.1338, 0.3911], ["P", 0.1318, 0.8659, 0.3846], ["As", 0.3792, 0.6107, 0.3981], ["P", 0.6311, 0.3721, 0.3906], ["As", 0.8831, 0.1121, 0.3895], ["P", 0.6153, 0.8735, 0.3893], ["As", 0.8637, 0.6305, 0.3953], ["Ga", 0.0033, 0.2495, 0.3473], ["Ga", 0.2483, 0.0014, 0.346], ["Ga", 0.998, 0.7461, 0.3471], ["Ga", 0.2488, 0.5002, 0.3488], ["Ga", 0.5036, 0.2524, 0.3476], ["Ga", 0.7435, 0.9956, 0.3469], ["Ga", 0.4958, 0.7421, 0.3487], ["Ga", 0.7471, 0.5014, 0.3479], ["P", 0.125, 0.125, 0.3035], ["As", 0.375, 0.375, 0.3035], ["P", 0.125, 0.625, 0.3035], ["As", 0.375, 0.875, 0.3035], ["P", 0.625, 0.125, 0.3035], ["As", 0.875, 0.375, 0.3035], ["P", 0.625, 0.625, 0.3035], ["As", 0.875, 0.875, 0.3035], ["Ga", 0.0044, 0.0, 0.2602], ["Ga", 0.2456, 0.25, 0.2602], ["Ga", 0.0044, 0.5, 0.2602], ["Ga", 0.2456, 0.75, 0.2602], ["Ga", 0.5044, 0.0, 0.2602], ["Ga", 0.7456, 0.25, 0.2602], ["Ga", 0.5044, 0.5, 0.2602], ["Ga", 0.7456, 0.75, 0.2602], ["P", 0.125, 0.375, 0.2168], ["As", 0.375, 0.125, 0.2168], ["P", 0.125, 0.875, 0.2168], ["As", 0.375, 0.625, 0.2168], ["P", 0.625, 0.375, 0.2168], ["As", 0.875, 0.125, 0.2168], ["P", 0.625, 0.875, 0.2168], ["As", 0.875, 0.625, 0.2168], ["Ga", 0.0044, 0.25, 0.1734], ["Ga", 0.2456, 0.0, 0.1734], ["Ga", 0.0044, 0.75, 0.1734], ["Ga", 0.2456, 0.5, 0.1734], ["Ga", 0.5044, 0.25, 0.1734], ["Ga", 0.7456, 0.0, 0.1734], ["Ga", 0.5044, 0.75, 0.1734], ["Ga", 0.7456, 0.5, 0.1734], ["P", 0.125, 0.125, 0.1301], ["As", 0.375, 0.375, 0.1301], ["P", 0.125, 0.625, 0.1301], ["As", 0.375, 0.875, 0.1301], ["P", 0.625, 0.125, 0.1301], ["As", 0.875, 0.375, 0.1301], ["P", 0.625, 0.625, 0.1301], ["As", 0.875, 0.875, 0.1301], ["Ga", 0.0057, 0.9985, 0.0857], ["Ga", 0.2482, 0.2481, 0.0858], ["Ga", 0.0028, 0.5011, 0.0861], ["Ga", 0.2448, 0.7516, 0.0871], ["Ga", 0.5037, 0.0046, 0.0859], ["Ga", 0.7412, 0.2525, 0.0862], ["Ga", 0.5026, 0.5022, 0.0892], ["Ga", 0.7509, 0.7467, 0.0854], ["P", 0.1257, 0.3776, 0.0437], ["As", 0.3822, 0.1313, 0.0399], ["P", 0.1309, 0.8743, 0.0415], ["As", 0.3769, 0.6251, 0.0458], ["P", 0.6188, 0.3851, 0.0442], ["As", 0.8749, 0.1295, 0.0422], ["P", 0.6252, 0.8743, 0.0419], ["As", 0.8833, 0.6262, 0.0384], ["Ga", 0.0293, 0.2327, 0.0018], ["Ga", 0.2485, 0.0065, 0.9978], ["Ga", 0.0358, 0.7339, 0.9955], ["Ga", 0.2477, 0.504, 0.0012], ["Ga", 0.4739, 0.2972, 0.9993], ["Ga", 0.7655, 0.9828, 0.003], ["Ga", 0.5226, 0.7276, 0.0025], ["Ga", 0.7326, 0.5125, 0.9999], ["Mg", 0.2825, 0.7689, 0.9415], ["O", 0.9411, 0.8058, 0.5431], ["Mg", 0.626, 0.9862, 0.5117], ["Al", 0.4424, 0.6811, 0.688], ["Al", 0.9021, 0.3269, 0.5084], ["O", 0.0039, 0.2627, 0.7361], ["O", 0.3712, 0.289, 0.6872], ["O", 0.212, 0.4129, 0.729], ["Mg", 0.5219, 0.259, 0.5833], ["Al", 0.6999, 0.7954, 0.6624], ["O", 0.2869, 0.7117, 0.691], ["O", 0.7776, 0.294, 0.7776], ["Mg", 0.9979, 0.8534, 0.5975], ["Mg", 0.1518, 0.8072, 0.6698], ["O", 0.5009, 0.3744, 0.4847], ["O", 0.6712, 0.166, 0.7091], ["O", 0.4921, 0.964, 0.7705], ["O", 0.9458, 0.0235, 0.5946], ["O", 0.9938, 0.4335, 0.4844], ["Al", 0.9278, 0.7894, 0.8341], ["O", 0.5497, 0.7319, 0.6515], ["Mg", 0.85, 0.2152, 0.7099], ["Al", 0.0507, 0.8615, 0.7644], ["O", 0.5258, 0.158, 0.6315], ["Mg", 0.1259, 0.5221, 0.5149], ["Al", 0.0229, 0.6289, 0.7307], ["O", 0.8302, 0.8563, 0.8711], ["O", 0.8953, 0.5431, 0.7479], ["Al", 0.4915, 0.685, 0.8207], ["Mg", 0.7296, 0.2469, 0.8366], ["Mg", 0.0702, 0.6431, 0.9105], ["Mg", 0.2256, 0.3328, 0.6021], ["O", 0.413, 0.9519, 0.604], ["Mg", 0.476, 0.7869, 0.5948], ["O", 0.8457, 0.3785, 0.5571], ["O", 0.1079, 0.4418, 0.5706], ["O", 0.5204, 0.3266, 0.7628], ["Al", 0.3848, 0.1569, 0.6586], ["O", 0.6054, 0.8834, 0.5627], ["Mg", 0.1818, 0.473, 0.7894], ["Al", 0.5764, 0.8387, 0.7552], ["Mg", 0.5797, 0.0249, 0.6904], ["Mg", 0.8857, 0.9185, 0.7077], ["O", 0.3464, 0.7254, 0.8067], ["Al", 0.5503, 0.6281, 0.9256], ["O", 0.5614, 0.684, 0.873], ["O", 0.1667, 0.6772, 0.5464], ["O", 0.7645, 0.4009, 0.9591], ["Al", 0.4575, 0.3136, 0.8163], ["Mg", 0.229, 0.8046, 0.8426], ["Mg", 0.1144, 0.15, 0.9241], ["O", 0.981, 0.2032, 0.5325], ["O", 0.2465, 0.0027, 0.5414], ["O", 0.7988, 0.0296, 0.5222], ["O", 0.5213, 0.9646, 0.8644], ["Mg", 0.6518, 0.8444, 0.8619], ["Mg", 0.3632, 0.0216, 0.8956], ["Mg", 0.0789, 0.7794, 0.5048], ["O", 0.8485, 0.8546, 0.6456], ["O", 0.0177, 0.0124, 0.8986], ["Mg", 0.0461, 0.1079, 0.6378], ["Al", 0.932, 0.6333, 0.6465], ["O", 0.6271, 0.3899, 0.6058], ["Mg", 0.1815, 0.5939, 0.6051], ["O", 0.7778, 0.2949, 0.8923], ["O", 0.2236, 0.1369, 0.7584], ["Al", 0.9727, 0.3957, 0.5943], ["O", 0.8957, 0.0752, 0.6747], ["Mg", 0.073, 0.3783, 0.688], ["O", 0.5668, 0.4783, 0.9123], ["Mg", 0.6122, 0.7254, 0.5234], ["O", 0.6815, 0.8692, 0.7145], ["Al", 0.9111, 0.9043, 0.9178], ["O", 0.0688, 0.1419, 0.8212], ["Mg", 0.6072, 0.2354, 0.4985], ["Al", 0.5627, 0.0163, 0.5943], ["Al", 0.6478, 0.3432, 0.9218], ["O", 0.2655, 0.1579, 0.619], ["O", 0.4184, 0.7732, 0.5296], ["Mg", 0.3282, 0.0009, 0.746], ["O", 0.7978, 0.9549, 0.9509], ["O", 0.9914, 0.0039, 0.7504], ["O", 0.2348, 0.8338, 0.4775], ["O", 0.5114, 0.5348, 0.8039], ["O", 0.0186, 0.7848, 0.7137], ["O", 0.4161, 0.1601, 0.8184], ["O", 0.6687, 0.5521, 0.7386], ["Al", 0.5195, 0.0438, 0.8172], ["O", 0.0598, 0.8747, 0.8222], ["Al", 0.0882, 0.0088, 0.8497], ["O", 0.7243, 0.8251, 0.4868], ["O", 0.2122, 0.871, 0.7542], ["O", 0.7885, 0.6499, 0.6727], ["O", 0.5346, 0.2557, 0.9464], ["O", 0.3892, 0.3614, 0.5667], ["O", 0.8808, 0.5239, 0.6102], ["O", 0.7915, 0.3702, 0.684], ["Al", 0.3431, 0.9041, 0.5085], ["O", 0.4641, 0.9669, 0.4819], ["O", 0.3063, 0.3568, 0.8087], ["O", 0.1602, 0.6297, 0.9738], ["O", 0.2438, 0.9853, 0.8529], ["Al", 0.8668, 0.1184, 0.5602], ["O", 0.4611, 0.7429, 0.7379], ["O", 0.0584, 0.7103, 0.6273], ["O", 0.0131, 0.5447, 0.6833], ["O", 0.4425, 0.5233, 0.7057], ["O", 0.15, 0.9453, 0.6289], ["O", 0.5653, 0.1283, 0.5472], ["O", 0.3042, 0.9438, 0.9492], ["O", 0.35, 0.3948, 0.9737], ["O", 0.7663, 0.1529, 0.6032], ["O", 0.625, 0.7662, 0.8015], ["Mg", 0.3159, 0.2765, 0.7474], ["O", 0.6262, 0.1192, 0.4525], ["Al", 0.6491, 0.2211, 0.7594], ["Mg", 0.683, 0.2644, 0.6482], ["O", 0.6406, 0.59, 0.5628], ["Mg", 0.1442, 0.1359, 0.5134], ["Al", 0.7427, 0.4833, 0.5828], ["Mg", 0.7717, 0.6386, 0.782], ["Al", 0.5344, 0.4882, 0.7512], ["Al", 0.8136, 0.0144, 0.6312], ["O", 0.2553, 0.2751, 0.4924], ["Mg", 0.2469, 0.1835, 0.8318], ["Al", 0.2879, 0.7309, 0.7519], ["O", 0.2732, 0.1948, 0.8971], ["Mg", 0.3813, 0.3138, 0.9196], ["O", 0.2209, 0.7114, 0.8916], ["O", 0.0292, 0.4367, 0.8171], ["O", 0.3709, 0.6298, 0.5915], ["O", 0.7876, 0.5331, 0.8327], ["O", 0.6419, 0.6337, 0.9738], ["Mg", 0.9222, 0.3834, 0.7747], ["Al", 0.2675, 0.0061, 0.5974], ["O", 0.4036, 0.0398, 0.6934], ["O", 0.9882, 0.7826, 0.9431], ["O", 0.9732, 0.8958, 0.4701], ["O", 0.9947, 0.2689, 0.9471], ["O", 0.772, 0.2899, 0.4808], ["Al", 0.8592, 0.8899, 0.5078], ["O", 0.9934, 0.6661, 0.8556], ["O", 0.6102, 0.6255, 0.4647], ["Al", 0.3621, 0.3792, 0.5121], ["O", 0.1543, 0.6351, 0.7625], ["Al", 0.938, 0.521, 0.8507], ["O", 0.0347, 0.2921, 0.6317], ["Al", 0.7881, 0.5153, 0.705], ["Al", 0.8885, 0.3634, 0.9252], ["Mg", 0.4958, 0.507, 0.5884], ["O", 0.1061, 0.6342, 0.4594], ["Al", 0.3159, 0.4375, 0.6883], ["O", 0.1356, 0.1181, 0.9834], ["Al", 0.0669, 0.1379, 0.7648], ["O", 0.9615, 0.4863, 0.9042], ["O", 0.2385, 0.4615, 0.6431], ["Mg", 0.626, 0.5009, 0.8522], ["O", 0.4459, 0.7196, 0.9512], ["O", 0.5718, 0.3291, 0.853], ["Al", 0.3199, 0.6549, 0.5391], ["O", 0.6564, 0.9617, 0.639], ["O", 0.8947, 0.7748, 0.7813], ["O", 0.6501, 0.1213, 0.803], ["O", 0.1215, 0.1119, 0.4537], ["O", 0.3103, 0.5259, 0.5074]]}, "definitions": "The barrier for holes is the channel's valence edge less the insulator's, and that for electrons is the insulator's conduction edge less the channel's. By our own rule, the glass's valence edge passes over one filled level for every 20 anions, which in oxides usually puts it 0.2 to 0.7 eV under the highest, and with nitrogen can put it further. Its conduction edge passes over up to as many empty levels that are spread over fewer than ten atoms.", "run_times": ["r²SCAN and HSE06 on the channel's crystal in our DFT code (8 atoms): 49 s on 16 vCPUs (AMD EPYC).", "melt, quench and vibrations of the glass with PET-MAD, 6 runs (126 atoms): 1,269 to 2,663 s each on 4 vCPUs (AMD EPYC, Intel Xeon).", "r²SCAN relaxation of the glass in our DFT code, 6 runs (126 atoms): 90 to 244 s each on 16 vCPUs (AMD EPYC, Intel Xeon).", "levels of the glass in our DFT code, once with HSE06 and twice with dielectric-dependent PBE0, 6 runs (126 atoms): 185 to 324 s each on 16 vCPUs (AMD EPYC).", "melt and quench of the insulator on the channel with PET-MAD, 10 runs (253 atoms): 634 to 1,503 s each on 16 vCPUs (AMD EPYC, Intel Xeon).", "r²SCAN relaxation of the stack in our DFT code, 10 runs (253 atoms): 143 to 436 s each on 16 vCPUs (AMD EPYC, Intel Xeon)."]}